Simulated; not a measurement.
{"formula": "CuTi4N3", "space_group": "P6_3/mmc", "property": "plasma frequency and Fermi velocity", "method": {"name": "r²SCAN", "program": "The DFT code and BoltzTraP2 26.3.1", "known_error": "In our tests on 28 metals, its plasma frequencies missed the measured ones by 13% in the median and were mostly too high, most of all in the magnets Fe and FeSn, at 1.7 and 2.6 times the measured."}, "notes": ["BoltzTraP2 interpolated the bands from 736 irreducible k-points. The sums over the Fermi surface are at 300 K, without spin–orbit coupling. The plasma frequency is Drude's, unscreened. All electrons are taken to have one mean free path λ, which isn't calculated. Correlations that make electrons heavier are left out."], "structure": {"cell": {"a": 2.976, "c": 22.832}, "sites": [["Cu", "2c", "1/3", "2/3", 0.25], ["Ti", "4e", 0, 0, 0.1582], ["Ti", "4f", "1/3", "2/3", 0.0549], ["N", "2a", 0, 0, 0], ["N", "4f", "1/3", "2/3", 0.6081]], "relaxed_in": "r²SCAN", "starting_structure": "a calculated one from the Open Quantum Materials Database"}, "values": {"plasma_frequency_eV": 3.45, "rms_fermi_velocity_1e5_m_per_s": 3.55, "resistivity_times_mean_free_path_1e-16_ohm_m2": 15.5, "lowest_plasma_frequency_eV": 3.07, "highest_plasma_frequency_eV": 3.62, "resistivity_times_mean_free_path_along_best_axis_1e-16_ohm_m2": 14.0, "resistivity_times_mean_free_path_along_worst_axis_1e-16_ohm_m2": 19.9}, "ground_state": {"method": "r²SCAN", "program": "dft", "energy_above_hull_meV_per_atom": 78, "magnetic_order": "none"}, "notes_on_the_results": {"notes": ["The plasma frequency is 3.62 eV in the ab plane and 3.07 along c, with a root mean square of 3.45. On their own k-mesh, these sums have 0.39 states per eV and atom at the Fermi level.", "The resistivity times λ is 14.0 × 10⁻¹⁶ Ω m² in the ab plane and 19.9 along c, with a harmonic mean of 15.5."]}, "run_times": {"this_property": ["r²SCAN single point with band energies, 7 runs (16 atoms, 338 k-points): from 13 s (bands at 60 k-points) to 38 s (bands at 320 k-points) on 16 vCPUs (Intel Xeon), summing to 3.1 min.", "BoltzTraP2, band interpolation and Boltzmann transport, 4 runs (16 atoms, 8 bands): from 3 s (60 irreducible k-points) to 8 s (736 irreducible k-points) on 4 vCPUs (AMD EPYC), summing to 19 s.", "Together these used 51 vCPU-minutes."]}}